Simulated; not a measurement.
{"formula": "InAlSb2", "space_group": "R3m", "property": "Bader charges", "method": {"name": "r²SCAN+rVV10, with Bader's analysis of the density", "program": "our DFT code", "known_error": "In our tests on over 100 crystals, our DFT code's and VASP's mean charges of an element differed by 0.01 e in the median, and by about 0.3 e at most, in perchlorates, where our DFT code's match a calculation with all the electrons."}, "notes": ["Sites are numbered by element in the order of the structure's list, and are given only where an element's atoms differ by 0.05 e or more.", "A Bader charge is not an oxidation state: in a salt it's usually smaller, and in an alloy it also counts how the atoms share the space.", "Our own script averages the atoms' charges, and gives any maximum of the density on a bond between two like atoms of a non-metal or metalloid to those atoms.", "The values leave out spin–orbit coupling.", "The remaining notes are on the crystal's structure and ground state.", "Without spin–orbit coupling, a narrow gap in r²SCAN+rVV10 of a compound of Sb, Te, Hg or Tl can be too wide as well as too narrow.", "With spin–orbit coupling a gap in r²SCAN+rVV10 is usually too narrow, so it needn't be nearer the real one than the gap without."], "values": {"mean_charges_e": {"In": 0.52, "Al": 1.76, "Sb": -1.14}, "charges_of_unlike_sites_e": {"Sb1": -1.42, "Sb2": -0.85}, "mean_basin_volumes_Å3": {"In": 26.5, "Al": 11.1, "Sb": 44.8}}, "structure": {"cell": {"a": 4.48, "c": 21.959}, "sites": [["In", "3a", 0, 0, 0], ["Al", "3a", 0, 0, 0.4989], ["Sb", "3a", 0, 0, 0.1285], ["Sb", "3a", 0, 0, 0.6199]], "relaxed_in": "r²SCAN+rVV10", "starting_structure": "a calculated one from the Alexandria database"}, "ground_state": {"method": "r²SCAN+rVV10", "program": "our DFT code", "energy_above_hull_meV_per_atom": 15, "magnetic_order": "none"}, "notes_on_the_results": {"notes": ["The remaining notes are on the crystal's structure and ground state.", "The crystal lies 15 meV per atom above another structure of this formula, one from Alexandria in space group I-42d."]}, "run_times": {"this_property": ["Our DFT code, r²SCAN+rVV10 single point with Bader charges (4 atoms, 338 k-points): 12 s on 4 vCPUs (AMD EPYC)."]}}